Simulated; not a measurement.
{"formula": "BaO", "space_group": "Fm-3m", "property": "point defect", "of": {"defect": "N on O's site"}, "method": {"name": "HSE06 supercell at one k-point, with the atoms held where r²SCAN left them after a search in PBEsol, and corrected for its size", "program": "VASP 6.6.1, with our DFT code for the band gap and the permittivities, and pydefect 0.10.1 for the correction", "known_error": "Only two deep acceptors' levels were checked, which were 0.06 and 0.13 eV deeper than measured."}, "notes": ["The remaining notes are on the crystal's structure and ground state.", "The gap in r²SCAN is typically 20 to 30% too narrow, by our tests."], "caution": "Some of these results are doubtful; see the notes after them.", "values": {"host_band_gap_eV": 3.32, "stable_charges": null, "transition_levels": [{"charges": "+3/0", "above_valence_band_eV": null, "below_conduction_band_eV": null}, {"charges": "0/-1", "above_valence_band_eV": 2.17, "below_conduction_band_eV": 1.15}]}, "structure": {"cell": {"a": 5.544}, "sites": [["Ba", "4a", 0, 0, 0], ["O", "4b", 0.5, 0.5, 0.5]], "relaxed_in": "r²SCAN", "starting_structure": "a measured one from the Crystallography Open Database"}, "ground_state": {"method": "r²SCAN", "program": "our DFT code", "energy_above_hull_meV_per_atom": 0, "magnetic_order": "none"}, "notes_on_the_results": {"notes": ["Charges from +3 to −1 were calculated, in a supercell of 54 atoms whose images lie 11.8 Å apart. There, at one mean-value k-point, away from Γ, VASP relaxed 16 defect structures with PBEsol, and then, with r²SCAN, the best at each charge that the defect held. A relaxation stops, often at its first step in the second functional, once it is predicted to gain under 4 meV more in the first or 8 meV in the second, and that gain is counted. One that runs out of steps may have up to 50 meV left. The size correction (after Kumagai and Oba) uses a static permittivity of 59.", "VASP then ran HSE06 on five of the defect's structures and on the perfect cell, with the atoms held. Those are the states that were stable in r²SCAN or might become so, and the hybrid hasn't tested any other charge. The valence-band top is the perfect cell's highest level, moved by r²SCAN's step from its k-point to the true top, and the gap of 3.3 eV is HSE06's by our DFT code.", "The study in r²SCAN has these doubts. The closed shell at a charge of +1 came out unstable beside a stable open one, from whose structure it wasn't started. So a lower form or spin of it may have been missed, and its energy and levels aren't settled. The hybrid ran only on its structures, so a level beside a charge of +1 isn't settled here either.", "As the Fermi level rises through the gap, the defect's charge seems to go from +3 to 0, then −1. (+3/0) isn't settled, and came out 1.18 eV above the valence-band top and 2.15 eV below the conduction-band bottom. It takes more than one electron at once (negative U), and there the charge +2 lies 0.16 eV higher and +1 lies 0.99 eV higher. (0/−1) lies 2.17 eV above the valence-band top and 1.15 eV below the conduction-band bottom.", "Counting from the valence-band top, the study from r²SCAN's energies, in the same gap, has (+3/0) at 1.12 eV; (0/−1) at 2.20 eV. Not all of that study's levels are settled.", "At a charge of −1, it has 6 Ba at 2.75 Å, where O had 6 Ba at 2.77 Å. At a charge of 0, with one unpaired electron and 81% of the atoms' spin on one N, it has 6 Ba at 2.74 to 2.88 Å, where O had 6 Ba at 2.77 Å. At a charge of +3, with two unpaired electrons and 91% of the atoms' spin on one N and one O, it has 1 O at 1.27 Å and 4 Ba at 2.81 to 2.89 Å, where O had 6 Ba at 2.77 Å (of which 2 Ba are now 3.21 to 3.24 Å away), and one O atom has moved 2.8 Å towards the defect's site.", "At a charge of +3, HSE06 leaves a force of 1.2 eV/Å, net of any in the perfect cell, on an atom, so that state might gain up to some tenths of an eV by relaxing.", "No charge more positive than +3 was calculated, though it may reach one, so a level may be missing. Each charge's spin was chosen in PBEsol, at a k-point that splits degenerate levels, so a higher one may be the true one. Only the nearest neighbours are listed, so longer bonds may be left out.", "HSE06 often makes so wide a gap too narrow, by a few tenths of an eV or, in the widest, by over 2 eV, so levels may lie further from one edge or both than is given, and one just inside the true gap may be missed."]}, "run_times": {"this_property": ["Our DFT code, r²SCAN single point (2 atoms, 6×6×6 k-mesh): 3 s on 4 vCPUs (Intel Xeon).", "Our DFT code, HSE06 single point (2 atoms, 6×6×6 k-mesh): 3 s on 16 vCPUs (AMD EPYC).", "Our DFT code, r²SCAN single point with band energies (2 atoms, 432 k-points, bands at 4 k-points): 3 s on 4 vCPUs (Intel Xeon).", "Our DFT code, r²SCAN DFPT Γ-point phonons, permittivity and Born charges with their ground state (2 atoms, 7×7×7 k-mesh, further k-points of its own for the field's response): 7 s on 4 vCPUs (Intel Xeon).", "pydefect, finite-size charge corrections, 21 runs: 1 to 3 s each on 4 vCPUs (AMD EPYC), summing to 42 s.", "Its runs, timed or not, include those on the perfect crystal, and the semilocal search for the defect's structures."]}}